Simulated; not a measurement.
{"formula": "Al4Pu4O11", "space_group": "Pm", "property": "refractive index and optical absorption", "method": {"name": "r²SCAN by independent particles, moved to HSE06's gap, without excitons, local fields, phonons or spin–orbit coupling", "program": "dft", "known_error": "We have no test on magnets, and in our tests on 54 other crystals with direct gaps over 1.2 eV, it missed the refractive index measured below the gap by 3% on average."}, "notes": ["Spin–orbit coupling, which is left out, splits a partly filled f shell, and may change the gap and this spectrum markedly.", "The onsets share the error of HSE06's gap. We have no test on such magnets, and in our tests on four magnetic dioxides of actinides HSE06 missed the measured gap by 0.3 eV on average.", "Coordinates of k are in the reciprocal axes of the conventional cell.", "The remaining notes are on the crystal's structure and ground state.", "A partly filled 5f shell has several states in r²SCAN, and a calculation can end in one that is up to 0.1 eV per atom above the lowest, with another gap and another ranking of the magnetic orders.", "r²SCAN puts the filled 5f levels of plutonium too high and the empty ones too low, so the real gap may be much wider than r²SCAN's, as it was by 1.5 to 2 eV in our tests of three dioxides.", "r²SCAN can choose the wrong magnetic order, or give one to a crystal that really has none."], "caution": "Some of these results are doubtful; see the notes after them.", "structure": {"cell": {"a": 5.302, "b": 7.469, "c": 5.306, "beta": 90.03}, "sites": [["Al", "2c", 0, 0.2515, 0], ["Al", "2c", 0.4995, 0.2499, 0.5009], ["Pu", "1a", 0.0084, 0, 0.5004], ["Pu", "1a", 0.5086, 0, 0], ["Pu", "1b", 0.492, 0.5, 0], ["Pu", "1b", 0.9901, 0.5, 0.4995], ["O", "1a", 0.499, 0, 0.529], ["O", "1a", 0.9948, 0, 0.9733], ["O", "1b", 0.0043, 0.5, 0.0277], ["O", "2c", 0.2217, 0.2633, 0.7207], ["O", "2c", 0.2795, 0.2374, 0.2224], ["O", "2c", 0.7209, 0.2655, 0.7774], ["O", "2c", 0.7769, 0.2396, 0.279]], "relaxed_in": "r²SCAN", "starting_structure": "a calculated one from the Open Quantum Materials Database"}, "values": {"refractive_index_at_long_wavelengths": 2.73, "electronic_permittivity": 7.44, "refractive_index_at_589_nm": 1.44, "refractive_index_at_589_nm_by_polarisation": {"at 31° from a": 1.02, "at 31° from c": 1.19, "along b": 2.11}, "birefringence_at_long_wavelengths": 0.162, "birefringence_at_589_nm": 1.089, "abbe_number": null, "onset_of_direct_absorption_at_1_per_μm_eV": 1.25, "onset_above_band_gap_eV": 0.05, "onset_of_direct_absorption_at_10_per_μm_eV": 1.31, "direct_absorption_at_589_nm_per_μm": 21, "efficiency_of_an_ideal_solar_cell_0.5_μm_thick_by_direct_absorption_percent": 31.4}, "ground_state": {"method": "r²SCAN", "program": "dft", "energy_above_hull_meV_per_atom": 59, "magnetic_order": "ferrimagnetic"}, "notes_on_the_results": {"notes": ["Every transition is moved up by 1.01 eV, which makes the least direct gap 1.25 eV, as in HSE06. The band gap in HSE06 is 1.21 eV, and without a phonon or the flip of a spin nothing is absorbed between the two.", "The transition across r²SCAN's least direct gap, at the zone-boundary point k = (0.5, 0, 0), is weak: its Kane energy 2|p|²/m is 0.06 eV, as a mean over polarisations. No transition at that point up to 3.0 eV higher has a mean Kane energy of 1 eV. But absorption is strong just above that gap, so the transition across the least direct gap doesn't describe the edge.", "The polarisations' onsets lie close together: their spread, from where one reaches 1 per μm to where all do, is 0.01 eV.", "Up to 8 eV, the mean ε₂, smoothed by 0.1 eV, has 5 peaks, of which the lowest in energy and the most prominent are 6.6 at 1.4 eV, 8.8 at 1.9 eV, 2.8 at 2.8 eV and 2.9 at 4.4 eV.", "Light of 589 nm lies above the direct gap, so the index there is the real part of a complex one, which we haven't tested and which can change fast with the wavelength. The mean index doesn't rise from 656 nm to 486, where it is 2.85 and 2.12, so it has no Abbe number.", "The mean indices, the absorption, its onsets and the efficiency are from n and k averaged over the three principal polarisations, whose permittivities are the eigenvalues of the complex tensor. The electronic permittivity is the mean of those eigenvalues in the static limit, and so needn't be the mean index squared. At 589 nm the three polarisations have indices of 1.02, 1.19 and 2.11, and coefficients 4πk/λ of 28, 26 and 8.7 per μm. Where the polarisations differ much, a real film or powder can be far from their mean, depending on its grains' size and orientation. Strong transitions at lower photon energies push at least one polarisation's ε₁ near or below zero there. Local fields and those transitions' lifetimes would move and weaken that resonance, so the values at this wavelength are only rough.", "Sunlight (AM1.5G) offers 39.7 mA/cm² above the band gap of 1.21 eV, of which a film 500 nm thick on a mirror, with no reflection at its front, absorbs 37.4. With only the radiative loss of a perfect absorber with that gap, a film's efficiency would be 31.4%. That is as uncertain as the absorption near the edge.", "The shift exceeds the gap that it corrects, so the strength of the absorption near the edge is uncertain. Where that absorption is strong, the index is uncertain too, even at long wavelengths. In a magnet one shift for all transitions is crude, and those within an ion's own shell, which colour many such crystals, are missing. With Pu, spin–orbit coupling could lower the edge by anything from almost nothing to about 1.2 eV, and no value from this spectrum is corrected for that. If p, d or f levels of Pu form a band edge, spin–orbit coupling mixes them, which can brighten a weak or forbidden transition, though not one that parity forbids. r²SCAN misplaces the f levels of Pu, so the transitions from or to them are unreliable.", "The remaining notes are on the crystal's structure and ground state.", "The ground state's moments on plutonium are the spins alone, without the orbital moments that spin–orbit coupling brings. The real moments on plutonium, and their order, may be quite different, or they may vanish.", "Its opposed Pu moments are equal, as in an antiferromagnet, and it counts as ferrimagnetic only because no symmetry relates their sites."]}, "run_times": {"this_property": ["HSE06 single point, 2 runs (19 atoms, 32 k-points, spin-polarised): 3.0 to 3.3 min each on 16 vCPUs (Intel Xeon).", "PBEsol+U single point, 2 runs (19 atoms, 12 k-points, spin-polarised): 15 to 55 s each on 4 vCPUs (Intel Xeon).", "PBEsol+U search for the lowest filling of the orbitals (19 atoms, 12 k-points, spin-polarised, light settings): 86 s on 4 vCPUs (Intel Xeon).", "r²SCAN single point with independent-particle optics, 2 runs (19 atoms, 200 k-points, spin-polarised): 3.7 min (1 k-point for the optics, 70 empty bands) and 22 min (98 empty bands, k·p interpolation between the k-points) on 16 vCPUs (Intel Xeon).", "Together these used 8.8 vCPU-hours."]}}